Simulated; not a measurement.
{"what": "The passage of one Ag atom through monolayer 1H-WSe₂ with no defect, at 4% biaxial tension.", "series": ["Metals through monolayer 1H-WSe₂ with no defect, at 4% biaxial tension (the metal changes)", "Ag through monolayer 1H-WSe₂ with no defect, under biaxial tension (the strain changes)"], "method": "Plane-wave PAW DFT in our DFT code, with a smooth cutoff about 450 eV, Gaussian smearing of 0.01 eV, a dipole correction and a search for lower electronic states at each minimum and top. Structures, and every value that names no other method, are from r²SCAN+rVV10 on Γ alone, at its own lattice constant. The values of HSE06+rVV10, rev-vdW-DF2, RPBE are single points at those structures, and not their own minima or saddles. HSE06's rVV10 has our DFT code's own fitted damping. RPBE has no dispersion. VASP 6.6.1 repeated r²SCAN+rVV10's single points with its own PAW datasets, at 600 eV. Each value under energies includes the change that r²SCAN+rVV10 gave on a Γ-centred 3×3 k-mesh. The periodic cell is neutral, with one guest, and the sheet free-standing, with no substrate, metal film or field. Energies are static, with no zero-point or thermal terms, and with collinear spin and no spin–orbit coupling.", "search": "The learned potential PET-MAD-S 1.6 proposed the structures: it dropped the atom on up to ten spots of each face (or of one, where they're alike) and put it at 16 random places in the sheet, all within 2.6 Å of the cell's middle, and relaxed 6 ways through, of which 1 had its minima relaxed in DFT. The minima and tops given here were then relaxed in r²SCAN+rVV10, with every atom free and the cell fixed, the tops by a climbing elastic band. The atom was also dropped on any of the usual sites that those lacked in r²SCAN+rVV10 itself. The path is the lowest over all those hops, which may be joined through copies by symmetry. Hops that looked far lower than the highest weren't climbed. No path was tried on which the atom stays behind in place of one of the sheet's, so a lower route may exist. The landings and the path were chosen on the coarser k-mesh. In choosing the deepest minimum, one more within 0.15 eV of the lowest was also compared on the finer one.", "lab_check": "The barriers are unchecked, as we found no measured one for a metal's passage through a known opening. Against related measurements, mostly on supported sheets or bulk crystals, r²SCAN+rVV10 missed two of our marks. Taking a top under the free atom's energy plus 0.3 eV as passable, it gave 4 of 5 reported outcomes (3 of them inferred with DFT's help), but not the only one that was blocked, Au at bilayer silica. For K on graphene it gave a binding 46% (0.46 eV) stronger, and a height just over 7% lower, than those on graphite, against marks of 25% and 7%. It met our marks on 6 bond lengths in graphene's holes (1.2% off on average; 4 are EXAFS fits of N-doped carbon powders) and on adatoms' sites and magnetism (5 of 6 right, but not Co's site).", "known_errors": "The search can miss a lower path or minimum. A second one, with other random starts and twice the effort, moved 5 of 58 random cases' barriers by over 0.1 eV: one down by 0.4 eV (53%), and four up by 8 to 14%. Another learned potential led DFT to a barrier over 0.1 eV lower in 2 of 27 (by 4 to 5%), and to such a deeper minimum in 1 of 28 (by 7% of its binding). Cells about twice as large moved 10 barriers by 0.05 eV on average (1.5% of their mean, but 45% of the smallest), and their binding energies by up to 7%, though the cases that depend most on the k-mesh weren't among them. In 4 cases VASP, on the same structures, differed by up to 0.02 eV in the barrier (at most 8%) and up to 0.13 eV in the binding energy (29% of that one).", "definitions": "A minimum counts if the guest has pulled none of the sheet's atoms from its place, or else only where no other was found. A landing is the lowest such one that an atom dropped from that side relaxed into, which can lie within the sheet, or at which the proposed paths stopped at over 2.2 Å from the middle on that side, if the way from there has the same top. A barrier is the path's top over that landing, so it leaves out the energy to get away again afterwards. The binding energy is the free atom's and the empty sheet's, less that of the deepest minimum that counts, which needn't lie on the path. A height is over the sheet's middle plane, as that lies about the atom. The solid metal is fcc Ag.", "empty_sheet": {"cell": "W27Se54", "unstrained_lattice_constant_A": 3.299, "faces_are_alike": true, "widest_straight_channel_radius_to_the_nuclei_A": 1.98, "cell_moment_muB": {"r²SCAN+rVV10": 0.0, "HSE06+rVV10": 0.0, "rev-vdW-DF2": 0.0, "RPBE": 0.0, "r²SCAN+rVV10 in VASP": 0.0}, "highest_filled_and_lowest_empty_level_from_the_upper_vacuum_eV": {"r²SCAN+rVV10": [-5.41, -4.29], "HSE06+rVV10": [-5.66, -4.18]}}, "free_atom_moment_muB": {"r²SCAN+rVV10": 1.0, "HSE06+rVV10": 1.0, "rev-vdW-DF2": 1.0, "RPBE": 1.0, "r²SCAN+rVV10 in VASP": 1.0}, "energies": {"barrier_from_above_eV": {"r²SCAN+rVV10": 2.33, "HSE06+rVV10": 2.3, "rev-vdW-DF2": 2.54, "RPBE": 2.84}, "binding_energy_eV": {"r²SCAN+rVV10": 0.75, "HSE06+rVV10": 0.64, "rev-vdW-DF2": 0.61, "RPBE": 0.08}, "top_over_the_free_atom_eV": {"r²SCAN+rVV10": 1.59, "HSE06+rVV10": 1.66, "rev-vdW-DF2": 1.93, "RPBE": 2.76, "r²SCAN+rVV10 in VASP": 1.6}, "deepest_minimum_over_the_solid_metal_eV": {"r²SCAN+rVV10": 2.42}, "top_over_the_solid_metal_eV": {"r²SCAN+rVV10": 4.75}}, "agreement": {"barrier_from_above": "The 4 functionals span 0.54 eV (23% of r²SCAN+rVV10's value), and agree on the sign.", "binding_energy": "The 4 functionals span 0.67 eV (89% of r²SCAN+rVV10's value), and agree on the sign.", "top_over_the_free_atom": "The 4 functionals span 1.17 eV (74% of r²SCAN+rVV10's value), and agree on the sign."}, "rates": {"about": "log₁₀ of the passages a second of an atom at the upper landing, by Arrhenius's law with an assumed, and not calculated, attempt frequency of 10¹³ per second. It leaves out getting away on the far side, and the atom's leaving by easier ways.", "at_100_C": {"r²SCAN+rVV10": -18.5, "HSE06+rVV10": -18.1, "rev-vdW-DF2": -21.3, "RPBE": -25.4, "spread_in_decades": 7.3}, "at_400_C": {"r²SCAN+rVV10": -4.4, "HSE06+rVV10": -4.2, "rev-vdW-DF2": -6.0, "RPBE": -8.3, "spread_in_decades": 4.0}}, "landing_from_above": {"height_A": 3.69, "nearest_neighbours_A": {"Se": [2.86, 2.86, 2.86]}, "guest_hirshfeld_moment_muB": 0.5, "guest_bader_charge_e": 0.15, "largest_move_of_a_sheet_atom_A": 0.02, "cell_moment_muB": {"r²SCAN+rVV10": 1.0, "HSE06+rVV10": 1.0, "rev-vdW-DF2": 1.0, "RPBE": 1.0}, "highest_filled_and_lowest_empty_level_from_the_upper_vacuum_eV": {"r²SCAN+rVV10": [-4.32, -4.25], "HSE06+rVV10": [-4.33, -4.12]}}, "top_of_the_path": {"height_A": 2.32, "nearest_neighbours_A": {"Se": [2.44, 2.58, 2.59], "W": [2.79]}, "guest_hirshfeld_moment_muB": 0.0, "guest_bader_charge_e": 0.28, "sheet_bonds_opened": ["Se–W from 2.56 to 4.23 Å"], "largest_move_of_a_sheet_atom_A": 1.05, "cell_moment_muB": {"r²SCAN+rVV10": 1.0, "HSE06+rVV10": 1.0, "rev-vdW-DF2": 1.0, "RPBE": 1.0, "r²SCAN+rVV10 in VASP": 1.0}, "highest_filled_and_lowest_empty_level_from_the_upper_vacuum_eV": {"r²SCAN+rVV10": [-5.03, -4.55], "HSE06+rVV10": [-5.22, -4.41]}, "energy_of_bending_the_sheet_alone_eV": 4.3}, "path": {"about": "From above to below, in r²SCAN+rVV10, without the finer mesh. Energies count from the landing from above, and the images' include the smearing's entropy.", "steps": [{"minimum_eV": 0.0, "height_A": 3.69, "nearest_neighbours_A": {"Se": [2.86, 2.86, 2.86]}}, {"hop": "climbed", "top_eV": 2.25, "images_height_A": [3.69, 3.8, 3.66, 2.99, 2.6, 2.32, 1.84, 0.91, 0.44], "images_eV": [0.0, 0.06, 0.05, 0.25, 1.16, 2.25, 2.06, 1.96, 1.79], "images_cell_moment_muB": [1.0, 1.0, 1.0, 1.0, 1.0, 1.0, 1.0, 1.0, 1.0]}, {"minimum_eV": 1.79, "height_A": 0.44, "nearest_neighbours_A": {"Se": [2.51, 2.52, 2.63], "W": [2.66, 2.71, 2.85]}}, {"hop": "climbed", "top_eV": 2.25, "images_height_A": [0.44, -0.15, -0.59, -1.0, -1.98, -2.32, -2.58, -2.94, -3.58], "images_eV": [1.79, 1.82, 1.8, 1.98, 2.05, 2.25, 1.18, 0.35, 0.05], "images_cell_moment_muB": [1.0, 1.0, 1.0, 1.0, 1.0, 1.0, 1.0, 1.0, 1.0]}, {"minimum_eV": 0.05, "height_A": -3.58, "nearest_neighbours_A": {"Se": [2.79, 2.8, 2.8]}}, {"hop": "not climbed, as it looked far lower than the highest"}, {"minimum_eV": 0.0, "height_A": -3.69, "nearest_neighbours_A": {"Se": [2.86, 2.86, 2.86]}}]}, "structures": {"about": "Cartesian positions in Å, from r²SCAN+rVV10, of the guest and of 24 of the sheet's atoms about its way.", "cell": [[15.44, 8.914, 0.0], [-15.44, 8.914, 0.0], [0.0, 0.0, 17.0]], "empty": ["W 3.43 1.98 0.00", "W 0.00 1.98 0.00", "Se 1.72 0.99 1.62", "Se 1.72 0.99 -1.62", "Se 0.00 3.96 1.62", "Se 0.00 3.96 -1.62", "W -3.43 -3.96 0.00", "Se -1.72 -4.95 1.62", "Se -1.72 -4.95 -1.62", "W 0.00 -3.96 0.00", "W -1.72 -0.99 0.00", "Se 0.00 -1.98 1.62", "Se 0.00 -1.98 -1.62", "W 1.72 -0.99 0.00", "Se 3.43 -1.98 1.62", "Se 3.43 -1.98 -1.62", "W -5.15 -0.99 0.00", "Se -3.43 -1.98 1.62", "Se -3.43 -1.98 -1.62", "Se -5.15 0.99 1.62", "Se -5.15 0.99 -1.62", "W -3.43 1.98 0.00", "Se -1.72 0.99 1.62", "Se -1.72 0.99 -1.62"], "landing_from_above": ["Ag 0.00 0.00 3.70", "W 3.45 1.99 -0.01", "W 0.00 1.98 0.01", "Se 1.71 0.99 1.64", "Se 1.72 0.99 -1.61", "Se 0.00 3.97 1.63", "Se 0.00 3.96 -1.62", "W -3.43 -3.96 0.00", "Se -1.71 -4.96 1.62", "Se -1.72 -4.96 -1.62", "W 0.00 -3.98 -0.01", "W -1.72 -0.99 0.01", "Se 0.00 -1.98 1.64", "Se 0.00 -1.98 -1.61", "W 1.71 -0.99 0.01", "Se 3.43 -1.98 1.63", "Se 3.43 -1.98 -1.61", "W -5.14 -0.99 0.00", "Se -3.43 -1.98 1.63", "Se -3.43 -1.98 -1.62", "Se -5.15 0.99 1.62", "Se -5.15 0.99 -1.62", "W -3.44 1.99 -0.01", "Se -1.72 0.99 1.64", "Se -1.72 0.99 -1.61"], "top_of_the_path": ["Ag -1.52 -1.10 2.49", "W 3.44 1.97 0.02", "W 0.07 2.14 0.02", "Se 1.73 1.04 1.68", "Se 1.71 0.92 -1.53", "Se 0.03 4.11 1.61", "Se 0.03 4.05 -1.65", "W -3.53 -4.10 0.02", "Se -1.75 -4.99 1.68", "Se -1.66 -4.91 -1.53", "W 0.08 -4.04 0.19", "W -2.62 -0.47 0.01", "Se 0.57 -2.31 2.10", "Se -0.31 -1.80 -1.00", "W 1.82 -1.03 0.19", "Se 3.62 -2.03 1.69", "Se 3.40 -2.00 -1.55", "W -5.30 -1.17 -0.05", "Se -3.72 -2.20 1.68", "Se -3.57 -2.14 -1.65", "Se -5.03 0.92 1.51", "Se -5.05 0.93 -1.62", "W -3.35 2.20 -0.05", "Se -1.67 1.35 1.68", "Se -1.65 1.19 -1.65"]}, "run_times": ["relaxation with r²SCAN+rVV10 in our DFT code (3 atoms): 8 s on 8 vCPUs (AMD EPYC).", "starting structures, relaxed by the learned potential PET-MAD-S 1.6 (81 atoms): 47 s on 4 vCPUs (AMD EPYC).", "r²SCAN+rVV10 relaxations in our DFT code, with searches for lower electronic states, 8 runs (81 to 82 atoms): 143 to 1,608 s each on 16 vCPUs (AMD EPYC, AMD EPYC 9755, Intel Xeon).", "a search for resting places and paths, by the learned potential PET-MAD-S 1.6 (82 atoms): 814 s on 8 vCPUs (AMD EPYC).", "r²SCAN+rVV10 climbing elastic band in our DFT code, with a search for lower electronic states at its top, 2 runs (82 atoms): 2,626 to 5,945 s each on 16 vCPUs (Intel Xeon).", "single points in our DFT code, with searches for lower electronic states, by r²SCAN+rVV10, rev-vdW-DF2, RPBE, 5 runs (1 to 82 atoms): 30 to 1,360 s each on 16 vCPUs (AMD EPYC, Intel Xeon, Intel Xeon 6975P-C).", "HSE06+rVV10 single point in our DFT code, started from r²SCAN+rVV10's, with searches for lower electronic states, 3 runs (1 to 82 atoms): 14 to 71 s each on one H100.", "single points in our DFT code, with searches for lower electronic states, by r²SCAN+rVV10 (81 atoms): 527 s on 16 vCPUs (Intel Xeon).", "HSE06+rVV10 single point in our DFT code, started from r²SCAN+rVV10's, with searches for lower electronic states (81 atoms): 45 s on one H200.", "r²SCAN+rVV10 relaxation of the solid metal in our DFT code (1 atoms): 7 s on 8 vCPUs (AMD EPYC)."]}